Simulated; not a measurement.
{"formula": "C10H10ClNO3", "space_group": "P2_1", "property": "spin–orbit splittings at the band edges", "method": {"name": "r²SCAN with spin–orbit coupling", "program": "dft", "known_error": "In our tests on 11 semiconductors with no atom heavier than tellurium, r²SCAN's split-off energies were typically 5% under the measured ones (in Carrier and Wei, arXiv:cond-mat/0403409), while its gaps are usually too narrow, and its spin splittings have had only one test against measurement (Sakano et al., arXiv:1205.3005)."}, "notes": ["The bands, and so the gap, were made self-consistent with spin–orbit coupling, with no atom moved.", "Coordinates of k are in the reciprocal axes of the conventional cell.", "The remaining notes are on the crystal's structure and ground state.", "In a crystal of molecules, the gap in r²SCAN+rVV10 was typically 35 to 45% narrower than by G₀W₀ in our tests."], "structure": {"cell": {"a": 5.64, "b": 7.976, "c": 10.364, "beta": 89.81}, "sites": [["C", "2a", -0.0031, -0.0058, 0.4316], ["C", "2a", 0.0676, 0.2817, 0.8528], ["C", "2a", 0.0562, 0.0791, 0.3185], ["C", "2a", 0.1467, 0, 0.5375], ["C", "2a", 0.1632, 0.7174, 0.8536], ["C", "2a", 0.2327, 0.4303, 0.8299], ["C", "2a", 0.2699, 0.1666, 0.3098], ["C", "2a", 0.3419, 0.4983, 0.9549], ["C", "2a", 0.3573, 0.0895, 0.5282], ["C", "2a", 0.4212, 0.1718, 0.4151], ["H", "2a", -0.0248, 0.7209, 0.239], ["H", "2a", 0.0983, 0.8298, 0.1055], ["H", "2a", 0.0975, 0.9387, 0.627], ["H", "2a", 0.1689, 0.426, 0.5612], ["H", "2a", 0.1635, 0.0556, 0.9025], ["H", "2a", 0.2425, 0.458, 0.0399], ["H", "2a", 0.316, 0.2305, 0.221], ["H", "2a", 0.3716, 0.3978, 0.7603], ["H", "2a", 0.413, 0.7397, 0.59], ["H", "2a", 0.4718, 0.968, 0.0345], ["O", "2a", 0.0975, 0.8611, 0.8334], ["O", "2a", 0.1766, 0.1682, 0.9387], ["O", "2a", 0.3216, 0.6791, 0.9447], ["N", "2a", 0.1008, 0.5778, 0.7868], ["Cl", "2a", 0.4555, 0.6005, 0.3388]], "relaxed_in": "r²SCAN+rVV10", "starting_structure": "a measured one from the Crystallography Open Database"}, "values": {"r²SCAN_gap_without_the_coupling_eV": 3.68, "r²SCAN_gap_with_the_coupling_eV": 3.68, "valence_top_at": "zone-boundary point k = (0.5, 0, 0.5)", "conduction_bottom_at": "near k = (0.42, 0, −0.17)", "valence_spin_splitting_meV": 0, "valence_spin_splitting_coefficient_α_eV_Å": "under 0.05", "conduction_spin_splitting_meV": 1}, "ground_state": {"method": "r²SCAN+rVV10", "program": "dft", "energy_above_hull_meV_per_atom": 261, "magnetic_order": "none"}, "notes_on_the_results": {"notes": ["Without the coupling, neither edge is a threefold level that lies clear of the other bands, so no split-off energy is given.", "Spins at the valence edge: the band's two branches lie within 1 meV of each other. Near the zone-boundary point k = (0.5, 0, 0.5) they have no splitting that is linear in k, or one with a coefficient under 0.05 eV Å.", "Spins at the conduction edge: the band's two branches lie within 1 meV of each other. The edge lies 0.137 Å⁻¹ from the zone-boundary point k = (0.5, 0, 0), where time reversal makes them meet, and 11 meV lower than the band there. That is more than the splitting, so the edge has been moved by something else, and no linear coefficient describes it.", "The remaining notes are on the crystal's structure and ground state.", "Its volume ends 8% smaller than in the measured structure from which it began. The calculation leaves out thermal and zero-point expansion."]}, "run_times": {"this_property": ["r²SCAN single point, 2 runs (50 atoms): 8 s (24 k-points) and 17 s (90 k-points) on 16 vCPUs.", "r²SCAN single point with band energies, 4 runs (50 atoms, 24 k-points): from 13 s (bands at 10 k-points) to 64 s (bands at 74 k-points) on 16 vCPUs, summing to 1.9 min.", "r²SCAN+SOC single point with band energies (50 atoms, 24 k-points, with a search for the band edges over many further k-points): 1.8 min on 16 vCPUs (AMD EPYC).", "Together these used 67 vCPU-minutes."]}}